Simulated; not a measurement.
{"formula": "Cs3PrSm2Se6", "space_group": "C2/m", "property": "refractive index and optical absorption", "method": {"name": "r²SCAN+rVV10 by independent particles, moved to HSE06's gap, without excitons, local fields, phonons or spin–orbit coupling", "program": "our DFT code", "known_error": "We have no test with 4f electrons held in the core, and in our tests on 54 other crystals with direct gaps over 1.2 eV, it missed the refractive index measured below the gap by 3% on average."}, "notes": ["The 4f electrons of Pr and Sm are held in the core, so every transition from or to them is missing, and the real crystal can absorb light below these onsets.", "The onsets share the error of HSE06's gap. In our tests on six semiconductors with 4f electrons in the core, HSE06's gap was narrower than the measured one, mostly an edge of absorption, by 0.35 eV on average and by up to 0.6.", "Coordinates of k are in the reciprocal axes of the conventional cell.", "The remaining notes are on the crystal's structure and ground state.", "Pr and Sm are calculated as trivalent, with their 4f electrons held in the core, so those moments and levels are left out. Their PAW files are pslibrary's, regenerated with an added f projector that was set by agreement with VASP.", "Sm's empty 4f level may really lie below the conduction band, and narrow the gap.", "The gap in r²SCAN+rVV10 is usually too narrow, unless a real 4f level lies inside it."], "structure": {"cell": {"a": 7.486, "b": 12.967, "c": 8.702, "beta": 106.67}, "sites": [["Cs", "2a", 0, 0, 0], ["Cs", "4g", 0, 0.3346, 0], ["Pr", "2d", 0, 0.5, 0.5], ["Sm", "4h", 0, 0.1668, 0.5], ["Se", "4i", 0.2251, 0, 0.6909], ["Se", "8j", 0.2332, 0.3307, 0.6915]], "relaxed_in": "r²SCAN+rVV10", "starting_structure": "a calculated one from the Alexandria database"}, "values": {"refractive_index_at_long_wavelengths": 2.29, "electronic_permittivity": 5.23, "refractive_index_at_589_nm": 2.45, "refractive_index_at_589_nm_by_polarisation": {"perpendicular to the ab plane": 2.36, "along b": 2.49, "along a": 2.49}, "birefringence_at_long_wavelengths": 0.089, "birefringence_at_589_nm": 0.127, "abbe_number": 9.6, "onset_of_direct_absorption_at_1_per_μm_eV": 3.13, "onset_above_band_gap_eV": 0.57, "onset_of_direct_absorption_at_10_per_μm_eV": 3.24, "direct_absorption_at_589_nm_per_μm": 0, "efficiency_of_an_ideal_solar_cell_0.5_μm_thick_by_direct_absorption_percent": 2.7}, "ground_state": {"method": "r²SCAN+rVV10", "program": "our DFT code", "energy_above_hull_meV_per_atom": 2, "magnetic_order_without_4f_moments": "none"}, "notes_on_the_results": {"notes": ["Every transition is moved up by 0.52 eV, which makes the least direct gap 2.95 eV, as in HSE06. The band gap in HSE06 is 2.56 eV, and without phonons nothing is absorbed between the two.", "The transition across r²SCAN+rVV10's least direct gap, at a point near k = (0.5, 0.39, −0.5), is forbidden or nearly so: its Kane energy 2|p|²/m is under 0.01 eV. The first transition at that point whose mean Kane energy is 1 eV or more lies 0.23 eV higher.", "Up to 10 eV, the mean ε₂, smoothed by 0.1 eV, has peaks of 7.1 at 3.9 eV and 9.5 at 6.9 eV.", "Sunlight (AM1.5G) offers 5.5 mA/cm² above the band gap of 2.56 eV, of which a film 500 nm thick on a mirror, with no reflection at its front, absorbs 1.3 by direct transitions. With only the radiative loss of a perfect absorber with that gap, a film's efficiency would be 2.7%. With so indirect a gap a real film also absorbs with a phonon's help, as silicon does, and could be far more efficient."]}, "run_times": {"this_property": ["Our DFT code, HSE06 single point with band energies (12 atoms, 3×3×3 k-mesh, bands at 7 k-points): 4.4 min on 16 vCPUs (Intel Xeon).", "Our DFT code, r²SCAN+rVV10 single point with independent-particle optics (12 atoms, 48 k-points, 163 bands, k·p interpolation between the k-points): 3.0 min on 4 vCPUs (Intel Xeon).", "Our DFT code, r²SCAN+rVV10 single point with independent-particle optics (12 atoms, 48 k-points, 1 k-point for the optics, 40 empty bands): 68 s on 4 vCPUs (Intel Xeon).", "Together these used 87 vCPU-minutes."]}}